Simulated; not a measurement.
{"series": "Ions by the loss of OH from In(OH)X, in the gas", "what_changes": "the ligand X", "about": "These values are gathered from the members' own records, and the series may have further members that aren't given here. A pair of members is compared in the methods that have both. The methods disagree on it if two put it in opposite orders, each by more than any stated margin, and it's otherwise too close to tell if one is within that margin. Signs are counted likewise. A percentage is null where the mean size is within the margin. Agreement between methods doesn't show that they're right.", "quantities": [{"quantity": "the threshold at 0 K of dissociative attachment, with the electron on what is lost, in eV", "methods_and_checks": ["A threshold is the least energy that an electron has to bring for the parts at rest, with no barrier or resonance calculated, and a negative one means that the step gives out energy. Single points in PySCF, in a triple-zeta basis with diffuse functions (quadruple zeta for CCSD(T)), on ωB97X-D3(BJ) structures, with a shared spin–orbit shift and, unless the value is vertical, zero-point energy. A member may never have been made. Each ion has the lowest form that any start reached. Other isomers weren't searched for, and may lie lower. Thresholds of attachment aren't checked against measurements."], "members": [{"member": "e⁻ + InH(OH) → InH + OH⁻ (X = H)", "ωB97M-V": 0.71, "PBE0-D3(BJ)": 0.82, "r²SCAN-D4": 0.95, "B2GP-PLYP-D3(BJ)": 0.66, "CCSD(T)": 0.62}, {"member": "e⁻ + InMe(OH) → InMe + OH⁻ (X = Me)", "ωB97M-V": 0.73, "PBE0-D3(BJ)": 0.85, "r²SCAN-D4": 0.97, "B2GP-PLYP-D3(BJ)": 0.68, "CCSD(T)": 0.65}, {"member": "e⁻ + InF(OH) → InF + OH⁻ (X = F)", "ωB97M-V": -0.22, "PBE0-D3(BJ)": -0.09, "r²SCAN-D4": 0.02, "B2GP-PLYP-D3(BJ)": -0.31, "CCSD(T)": -0.31}, {"member": "e⁻ + InCl(OH) → InCl + OH⁻ (X = Cl)", "ωB97M-V": -0.09, "PBE0-D3(BJ)": 0.02, "r²SCAN-D4": 0.13, "B2GP-PLYP-D3(BJ)": -0.19, "CCSD(T)": -0.19}, {"member": "e⁻ + In(OH)2 → In(OH) + OH⁻ (X = OH, hydroxo)", "ωB97M-V": 0.01, "PBE0-D3(BJ)": 0.14, "r²SCAN-D4": 0.26, "B2GP-PLYP-D3(BJ)": -0.08, "CCSD(T)": -0.08}], "agreement": {"margin": 0.05, "all methods": {"on_each_member's_sign": {"agree": 2, "disagree": 2, "too_close_to_tell": 1}, "on_each_pair's_order": {"agree": 9, "disagree": 0, "too_close_to_tell": 1}}, "PBE0-D3(BJ) against ωB97M-V": {"on_each_member's_sign": {"agree": 3, "disagree": 0, "too_close_to_tell": 2}, "on_each_pair's_order": {"agree": 9, "disagree": 0, "too_close_to_tell": 1}, "mean_difference": 0.12, "mean_absolute_difference_as_percent_of_the_mean_size": 34.1, "mean_absolute_difference_in_changes_between_members_as_percent_of_their_mean_size": 2.2}, "r²SCAN-D4 against ωB97M-V": {"on_each_member's_sign": {"agree": 2, "disagree": 1, "too_close_to_tell": 2}, "on_each_pair's_order": {"agree": 9, "disagree": 0, "too_close_to_tell": 1}, "mean_difference": 0.238, "mean_absolute_difference_as_percent_of_the_mean_size": 67.6, "mean_absolute_difference_in_changes_between_members_as_percent_of_their_mean_size": 2.2}, "B2GP-PLYP-D3(BJ) against ωB97M-V": {"on_each_member's_sign": {"agree": 4, "disagree": 0, "too_close_to_tell": 1}, "on_each_pair's_order": {"agree": 9, "disagree": 0, "too_close_to_tell": 1}, "mean_difference": -0.076, "mean_absolute_difference_as_percent_of_the_mean_size": 21.6, "mean_absolute_difference_in_changes_between_members_as_percent_of_their_mean_size": 5.2}, "CCSD(T) against ωB97M-V": {"on_each_member's_sign": {"agree": 4, "disagree": 0, "too_close_to_tell": 1}, "on_each_pair's_order": {"agree": 9, "disagree": 0, "too_close_to_tell": 1}, "mean_difference": -0.09, "mean_absolute_difference_as_percent_of_the_mean_size": 25.6, "mean_absolute_difference_in_changes_between_members_as_percent_of_their_mean_size": 1.5}}}, {"quantity": "the threshold at 0 K of dissociative ionisation, in eV", "methods_and_checks": ["A threshold is the least energy that an electron has to bring for the parts at rest, with no barrier or resonance calculated, and a negative one means that the step gives out energy. Single points in PySCF, in a triple-zeta basis with diffuse functions (quadruple zeta for CCSD(T)), on ωB97X-D3(BJ) structures, with a shared spin–orbit shift and, unless the value is vertical, zero-point energy. A member may never have been made. Each ion has the lowest form that any start reached. Other isomers weren't searched for, and may lie lower. The check that follows covers only the members that are marked as within it. On 16 measured thresholds of dissociative ionisation (of halomethanes, three hydrides and three carbonyls), ωB97M-V is off by a mean of 0.25 eV (2.1%), which passes the limit of 3% that was set beforehand, as do its trends."], "members": [{"member": "e⁻ + InH(OH) → InH⁺ + OH + 2 e⁻ (X = H)", "ωB97M-V": 10.43, "PBE0-D3(BJ)": 10.32, "r²SCAN-D4": 10.45, "B2GP-PLYP-D3(BJ)": 10.35, "CCSD(T)": 10.43}, {"member": "e⁻ + InMe(OH) → InMe⁺ + OH + 2 e⁻ (X = Me)", "ωB97M-V": 9.84, "PBE0-D3(BJ)": 9.71, "r²SCAN-D4": 9.84, "B2GP-PLYP-D3(BJ)": 9.74, "CCSD(T)": 9.85}, {"member": "e⁻ + InF(OH) → InF⁺ + OH + 2 e⁻ (X = F)", "ωB97M-V": 11.49, "PBE0-D3(BJ)": 11.4, "r²SCAN-D4": 11.51, "B2GP-PLYP-D3(BJ)": 11.49, "CCSD(T)": 11.54}, {"member": "e⁻ + In(OH)2 → In(OH)⁺ + OH + 2 e⁻ (X = OH, hydroxo)", "ωB97M-V": 10.82, "PBE0-D3(BJ)": 10.69, "r²SCAN-D4": 10.82, "B2GP-PLYP-D3(BJ)": 10.81, "CCSD(T)": 10.87}], "agreement": {"margin": 0.05, "all methods": {"on_each_member's_sign": {"agree": 4, "disagree": 0}, "on_each_pair's_order": {"agree": 6, "disagree": 0}}, "PBE0-D3(BJ) against ωB97M-V": {"on_each_member's_sign": {"agree": 4, "disagree": 0}, "on_each_pair's_order": {"agree": 6, "disagree": 0}, "mean_difference": -0.115, "mean_absolute_difference_as_percent_of_the_mean_size": 1.1, "mean_absolute_difference_in_changes_between_members_as_percent_of_their_mean_size": 2.6}, "r²SCAN-D4 against ωB97M-V": {"on_each_member's_sign": {"agree": 4, "disagree": 0}, "on_each_pair's_order": {"agree": 6, "disagree": 0}, "mean_difference": 0.01, "mean_absolute_difference_as_percent_of_the_mean_size": 0.1, "mean_absolute_difference_in_changes_between_members_as_percent_of_their_mean_size": 1.5}, "B2GP-PLYP-D3(BJ) against ωB97M-V": {"on_each_member's_sign": {"agree": 4, "disagree": 0}, "on_each_pair's_order": {"agree": 6, "disagree": 0}, "mean_difference": -0.0475, "mean_absolute_difference_as_percent_of_the_mean_size": 0.4, "mean_absolute_difference_in_changes_between_members_as_percent_of_their_mean_size": 6.9}, "CCSD(T) against ωB97M-V": {"on_each_member's_sign": {"agree": 4, "disagree": 0}, "on_each_pair's_order": {"agree": 6, "disagree": 0}, "mean_difference": 0.0275, "mean_absolute_difference_as_percent_of_the_mean_size": 0.3, "mean_absolute_difference_in_changes_between_members_as_percent_of_their_mean_size": 3.6}}}, {"quantity": "the threshold at 0 K of dissociative attachment, with the electron on what remains, in eV", "methods_and_checks": ["A threshold is the least energy that an electron has to bring for the parts at rest, with no barrier or resonance calculated, and a negative one means that the step gives out energy. Single points in PySCF, in a triple-zeta basis with diffuse functions (quadruple zeta for CCSD(T)), on ωB97X-D3(BJ) structures, with a shared spin–orbit shift and, unless the value is vertical, zero-point energy. A member may never have been made. Each ion has the lowest form that any start reached. Other isomers weren't searched for, and may lie lower. Thresholds of attachment aren't checked against measurements."], "members": [{"member": "e⁻ + InH(OH) → InH⁻ + OH (X = H)", "ωB97M-V": 2.15, "PBE0-D3(BJ)": 2.02, "r²SCAN-D4": 2.11, "B2GP-PLYP-D3(BJ)": 2.16, "CCSD(T)": 2.11}, {"member": "e⁻ + InMe(OH) → InMe⁻ + OH (X = Me)", "ωB97M-V": 2.34, "PBE0-D3(BJ)": 2.2, "r²SCAN-D4": 2.29, "B2GP-PLYP-D3(BJ)": 2.31, "CCSD(T)": 2.28}, {"member": "e⁻ + InF(OH) → InF⁻ + OH (X = F)", "ωB97M-V": 1.3, "PBE0-D3(BJ)": 1.2, "r²SCAN-D4": 1.29, "B2GP-PLYP-D3(BJ)": 1.26, "CCSD(T)": 1.26}, {"member": "e⁻ + In(OH)2 → In(OH)⁻ + OH (X = OH, hydroxo)", "ωB97M-V": 1.68, "PBE0-D3(BJ)": 1.57, "r²SCAN-D4": 1.66, "B2GP-PLYP-D3(BJ)": 1.63, "CCSD(T)": 1.63}], "agreement": {"margin": 0.05, "all methods": {"on_each_member's_sign": {"agree": 4, "disagree": 0}, "on_each_pair's_order": {"agree": 6, "disagree": 0}}, "PBE0-D3(BJ) against ωB97M-V": {"on_each_member's_sign": {"agree": 4, "disagree": 0}, "on_each_pair's_order": {"agree": 6, "disagree": 0}, "mean_difference": -0.12, "mean_absolute_difference_as_percent_of_the_mean_size": 6.4, "mean_absolute_difference_in_changes_between_members_as_percent_of_their_mean_size": 3.9}, "r²SCAN-D4 against ωB97M-V": {"on_each_member's_sign": {"agree": 4, "disagree": 0}, "on_each_pair's_order": {"agree": 6, "disagree": 0}, "mean_difference": -0.03, "mean_absolute_difference_as_percent_of_the_mean_size": 1.6, "mean_absolute_difference_in_changes_between_members_as_percent_of_their_mean_size": 3.9}, "B2GP-PLYP-D3(BJ) against ωB97M-V": {"on_each_member's_sign": {"agree": 4, "disagree": 0}, "on_each_pair's_order": {"agree": 6, "disagree": 0}, "mean_difference": -0.0275, "mean_absolute_difference_as_percent_of_the_mean_size": 1.7, "mean_absolute_difference_in_changes_between_members_as_percent_of_their_mean_size": 5.3}, "CCSD(T) against ωB97M-V": {"on_each_member's_sign": {"agree": 4, "disagree": 0}, "on_each_pair's_order": {"agree": 6, "disagree": 0}, "mean_difference": -0.0475, "mean_absolute_difference_as_percent_of_the_mean_size": 2.5, "mean_absolute_difference_in_changes_between_members_as_percent_of_their_mean_size": 1.9}}}]}